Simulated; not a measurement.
{"formula": "CsYCdSe3", "space_group": "Cmcm", "property": "relaxed structure and ground state", "method": {"name": "r²SCAN0", "program": "dft", "in_general": "The crystal is relaxed with density functional theory in a plane-wave PAW code, using r²SCAN0, a hybrid of r²SCAN with a quarter of exact exchange, with spin. DFT starts from a learned potential's guess (PET-MAD or PET-OMat) where that lies near the starting structure, and from the starting structure too where the guess goes far. A few collinear magnetic orders are tried wherever a moment survives, and the relaxation keeps the starting symmetry unless such an order lowers it. All this is at 0 K, for perfectly ordered crystals, without zero-point energy, spin–orbit coupling, a Hubbard U or long-range dispersion forces. Here r²SCAN relaxes each crystal first and searches its magnetic orders. r²SCAN0 then relaxes it again on a coarser k-mesh, and its energy is corrected to the usual mesh by the change that r²SCAN shows between the two. In HSE06, where we tested it, that leaves an error of about 2 meV per atom in an insulator, and up to 20 in a metal. Where both functionals give a crystal no moments and a gap of over 0.15 eV, and r²SCAN shows that the coarser mesh displaces its structure, that is corrected in the same way."}, "structure": {"cell": {"a": 4.272, "b": 16.092, "c": 11.156}, "sites": [["Cs", "4c", 0, 0.2577, 0.25], ["Y", "4a", 0, 0, 0], ["Cd", "4c", 0, 0.5411, 0.25], ["Se", "4c", 0, 0.9418, 0.25], ["Se", "8f", 0, 0.3823, 0.5461]], "relaxed_in": "r²SCAN0", "starting_structure": "a measured one from the Crystallography Open Database", "before_relaxation": {"space_group": "Cmcm", "cell": {"a": 4.239, "b": 15.819, "c": 11.064}, "sites": [["Cs", "4c", 0, 0.2576, 0.25], ["Y", "4a", 0, 0, 0], ["Cd", "4c", 0, 0.5423, 0.25], ["Se", "4c", 0, 0.9408, 0.25], ["Se", "8f", 0, 0.3796, 0.5451]]}}, "values": {"volume_Å3_per_atom": 31.96, "density_g_per_cm3": 4.95, "formation_energy_eV_per_atom": -1.711, "band_gap_eV": 4.12, "least_direct_gap_eV": 4.12, "magnetic_order": "none"}, "measured": ["Measured at 153 K: a = 4.239 Å, b = 15.819 Å and c = 11.064 Å (Mitchell et al., Inorganic Chemistry, 2003; COD 4313788). The relaxed volume is 3.4% larger. In the measured cell, the relaxed fractional coordinates put every atom within 0.05 Å of its measured place."], "notes_on_the_results": {"notes": ["Relaxed CsYCdSe₃: space group Cmcm, 12 atoms in the primitive cell, 31.96 Å³ per atom, 4.95 g/cm³", "Neighbours: Cs has 8 Se (2 at 3.65, 4 at 3.85 and 2 at 3.86 Å). Y has 6 Se (4 at 2.90 and 2 at 2.94 Å) [YSe₆ octahedron, angles 85 to 95°]. Cd has 4 Se (2 at 2.59 and 2 at 2.67 Å) [CdSe₄ tetrahedron, angles 106 to 123°]. Se1 has 2 Cd at 2.67 Å (106° apart), 2 Y at 2.94 Å and 2 Cs at 3.65 Å. Se2 has 1 Cd at 2.59 Å, 2 Y at 2.90 Å and 3 Cs (2 at 3.85 and 1 at 3.86 Å). The shortest Y–Cd distance is 3.57 Å.", "Formation energy: −1.711 eV per atom, from bcc Cs (space group Im-3m), hcp Y (space group P6_3/mmc, antiferromagnetic in the lowest state that our search found in r²SCAN0, unlike the real metal), hcp Cd (space group P6_3/mmc) and trigonal Se (space group P3_121).", "Magnetism: no moments.", "r²SCAN had relaxed the crystal to 32.10 Å³ per atom.", "Band gap (r²SCAN0): 4.12 eV, direct, at Γ. On this structure r²SCAN's gap is 2.73 eV, and direct."]}, "run_times": {"this_calculation": ["r²SCAN single point, 4 runs (12 atoms): from 12 s (20 k-points) to 24 s (120 k-points) on 4 vCPUs (AMD EPYC), summing to 69 s.", "r²SCAN relaxation (12 atoms, 24 k-points, 4 steps): 13 s on 4 vCPUs (AMD EPYC).", "r²SCAN0 relaxation (12 atoms, 20 k-points, 4 steps): 42 s on 16 vCPUs (AMD EPYC).", "r²SCAN single point with band energies (12 atoms, 24 k-points, bands at 49 k-points): 39 s on 16 vCPUs (Intel Xeon).", "r²SCAN single point with band energies (12 atoms, 24 k-points, bands at 8 k-points): 9 s on 4 vCPUs (AMD EPYC).", "r²SCAN0 single point with band energies (12 atoms, 24 k-points, bands at 1 k-point): 44 s on 16 vCPUs (Intel Xeon).", "Together these used 39 vCPU-minutes."]}}